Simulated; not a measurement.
{"formula": "SrIn2P2", "space_group": "P6_3/mmc", "property": "point defect", "of": {"defect": "Se on P's site"}, "method": {"name": "r²SCAN+rVV10 supercell at one k-point, searched from several starting structures in PBEsol, corrected for its size, and set against HSE06's band edges", "program": "VASP 6.6.1, with our DFT code for the band edges and the permittivity, and pydefect 0.10.1 for the correction", "known_error": "Twenty donors' levels were 0.15 eV from measured ones on average, but the seven deeper than 0.1 eV were 0.4 off and the worst 1.4; formation energies were 0.5 eV off for Schottky and Frenkel pairs, nearly all in halides, and a like calculation of neutral oxygen vacancies was 0.8 eV off."}, "notes": ["Charges from +1 to −1 were calculated, in a supercell of 70 atoms whose images lie 10.9 Å apart. There, at one mean-value k-point, away from Γ, VASP relaxed ten defect structures with PBEsol, and then, with r²SCAN+rVV10, the best at each charge that the defect held. A relaxation stops, often at its first step in the second functional, once it is predicted to gain under 4 meV more in the first or 8 meV in the second, and that gain is counted. One that runs out of steps may have up to 50 meV left. The size correction (after Kumagai and Oba) uses a static permittivity of 14.6 to 17.9 by axis.", "Only the nearest neighbours are listed, so longer bonds may be left out."], "caution": "Some of these results are doubtful; see the notes after them.", "structure": {"cell": {"a": 4.105, "c": 17.855}, "sites": [["Sr", "2a", 0, 0, 0], ["In", "4f", "1/3", "2/3", 0.1722], ["P", "4f", "1/3", "2/3", 0.6087]], "relaxed_in": "r²SCAN+rVV10", "starting_structure": "a measured one from the Crystallography Open Database"}, "values": {"host_band_gap_eV": 1.02, "stable_charges": [1, 0], "further_charges_may_be_stable": true, "transition_levels": [{"charges": "+1/0", "above_valence_band_eV": null, "below_conduction_band_eV": null}], "formation_energy_with_fermi_level_at_valence_band_top_eV": {"+1": 0.76, "0": null, "-1": 2.83}, "formation_energy_with_fermi_level_in_mid_gap_eV": 1.27, "growth_for_these_energies": {"favours_the_defect": "most", "chemical_potentials_from_elements_at_0_K_eV": {"Se": -2.28, "P": -0.7}, "in_equilibrium_with": ["elemental In", "solid InP from the Materials Project", "solid SrSe from the Materials Project"]}}, "ground_state": {"method": "r²SCAN+rVV10", "program": "our DFT code", "energy_above_hull_meV_per_atom": 0, "magnetic_order": "none"}, "notes_on_the_results": {"notes": ["Aligned by the mean electrostatic potential, HSE06's valence-band top lies 0.17 eV below r²SCAN+rVV10's, and its conduction-band bottom 0.07 eV above r²SCAN+rVV10's, whose gap is 0.78 eV with the supercell's settings. Unless it is said below, a deep level stays put while those edges move, so its depth changes by that edge's shift.", "The level (+1/0) isn't settled: at a charge of 0, the search for a trapped electron found only one that has at most a quarter of its orbital on any one atom, and whose depth this method can't give. It isn't known whether the defect can turn negative.", "At a charge of +1, it has 3 In at 2.80 Å and 3 Sr at 3.17 Å, where P had 3 In at 2.63 Å and 3 Sr at 3.06 Å.", "At a charge of −1 it or the atoms near it can rearrange, but the best such structure that was found misses being stable by 0.03 eV where it comes nearest: it has 2 In at 2.73 Å and 3 Sr at 3.09 Å, where P had 3 In at 2.63 Å and 3 Sr at 3.06 Å (of which 1 In is now 4.06 Å away), and one In atom has moved 1.5 Å away from the defect's site.", "These further numbers aren't settled. A state at a charge of 0 isn't counted, since a carrier might trap itself more deeply. If it is counted, then by r²SCAN+rVV10's own states, at +1, 0 and −1, (+1/0) lies 0.03 eV inside the conduction band. At a charge of 0 the search for a trapped electron found one that is bound by 0.06 eV, but only 12% of it lies on its leading atom. The distortion that traps the electron costs 0.14 eV, so that its light would peak at 0.83 eV.", "These numbers aren't settled, and are only for information. With the Fermi level at the valence-band top, the formation energy came out at 1.77 eV or less at a charge of 0. A bound isn't a run's energy, but that of the next charge with a weakly bound carrier added.", "The remaining notes are on the crystal's structure and ground state.", "Learned potentials relaxed some other structures of this formula and put them higher, and DFT didn't calculate them, so one may still be lower.", "At its size, the gap in r²SCAN+rVV10 is typically 20 to 40% too narrow, by our tests, and can be under half the real one."]}, "run_times": {"this_property": ["Our DFT code, r²SCAN single point, 2 runs (10 atoms): 7 s (72 k-points) and 9 s (243 k-points) on 4 vCPUs (AMD EPYC).", "Our DFT code, r²SCAN single point with band energies, 3 runs (10 atoms): from 9 s (128 k-points, bands at 13 k-points) to 19 s (128 k-points, bands at 66 k-points) on 4 vCPUs (AMD EPYC), summing to 38 s.", "Our DFT code, HSE06 single point with band energies (10 atoms, 98 k-points, bands at 1 k-point): 42 s on 16 vCPUs (AMD EPYC).", "Our DFT code, r²SCAN DFPT Γ-point phonons, permittivity and Born charges with their ground state (10 atoms, 128 k-points, further k-points of its own for the field's response): 60 s on 16 vCPUs (AMD EPYC).", "pydefect, finite-size charge corrections, 24 runs: 2 to 4 s each on 4 vCPUs (Intel Xeon), summing to 62 s.", "Its runs, timed or not, include those on the perfect crystal, and any on an element, but not those behind its hull of competing phases."]}}